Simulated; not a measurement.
{"formula": "BaIrZn2Al", "space_group": "P4/mmm", "property": "Mössbauer parameters", "of": {"nucleus": "193Ir"}, "method": {"name": "r²SCAN", "program": "dft", "known_error": "These runs use's own PAW data, which differ from the ground state's."}, "notes": ["Spin–orbit coupling is left out, which can move the gradients at and beside Ir. In our tests it moved some heavy elements' by next to nothing, and Bi's in Bi₂Se₃ by over half."], "structure": {"cell": {"a": 4.932, "c": 4.728}, "sites": [["Ba", "1a", 0, 0, 0], ["Ir", "1d", 0.5, 0.5, 0.5], ["Zn", "2e", 0, 0.5, 0.5], ["Al", "1c", 0.5, 0.5, 0]], "relaxed_in": "r²SCAN", "starting_structure": "a calculated one from the Alexandria database"}, "values": {"sites": {"Ir": {"isomer_shift_mm_per_s": 0.63, "quadrupole_splitting_mm_per_s": 0.84, "Vzz_1e21_V_per_m2": 5.45, "asymmetry": 0, "Vzz_axis": "along c (towards a neighbouring Al)"}}}, "ground_state": {"method": "r²SCAN", "program": "dft", "energy_above_hull_meV_per_atom": 53, "magnetic_order": "none"}, "notes_on_the_results": {"notes": ["The parameters are for atoms at rest. Velocities are for the γ ray of 73 keV. The splitting has the sign of eQVzz, for the ground level's tabulated quadrupole moment Q of +751 mb (Stone, IAEA, INDC(NDS)-0833, 2021).", "At Ir, a coarser mesh of k-points changes the quadrupole splitting by 0.10 mm/s.", "By Löwdin's projections in the DFT code, Ir's d orbitals hold 8.39 electrons, and dxy + dx²−y² − (dxz + dyz)/2 − dz² is +0.14, with z along the axis of Vzz. These counts move charge from anions to cations, so they compare only between sites with like neighbours, and to about 0.03 electron. A positive imbalance makes Vzz more positive, but uneven p orbitals, which aren't counted, often outweigh it.", "The isomer shift is against Ir metal, from the density at the nucleus by a straight line that is fitted to the measured shifts of 7 sites. So few sites make the known error itself unsure, and five of them are complex ions, which we calculated in salts of our own choice."]}, "run_times": {"this_property": ["r²SCAN single point with electric field gradients (5 atoms, 3,528 k-points): 21 s on 4 vCPUs (Intel Xeon).", "r²SCAN single point with electric field gradients on a coarser k-mesh as a check (5 atoms, 1,600 k-points): 10 s on 4 vCPUs (Intel Xeon).", "r²SCAN single point (5 atoms, 700 k-points): 17 s on 4 vCPUs (Intel Xeon).", "Together these used 3.2 vCPU-minutes."]}}